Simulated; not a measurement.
{"material": "Ba₀.₅Ca₀.₅Sn₀.₂₅Ti₀.₇₅O₃/BaTiO₃ on BaTiO₃(001)", "family": "junctions of perovskite oxides", "design": {"substrate": "BaTiO3", "face": "001", "first": "Ba0.5Ca0.5Sn0.25Ti0.75O3", "second": "BaTiO3"}, "junction": "Ba₀.₅Ca₀.₅Sn₀.₂₅Ti₀.₇₅O₃/BaTiO₃ on BaTiO₃(001)", "structure": "perovskite", "substrate": "BaTiO₃", "face": "(001)", "method": {"program": "dft", "version": "0.2.0 for most permittivities and relaxations of superlattices", "settings": "PAW at 520 eV. Each layer is relaxed in r²SCAN as a strained bulk crystal. Its band edges are those of a dielectric-dependent hybrid, which is PBE0 with its share of exact exchange set once to the inverse of the layer's electronic permittivity in r²SCAN. r²SCAN adds the shifts from a finer k-mesh and from spin–orbit coupling. The potentials at the atoms of an r²SCAN superlattice line up the two layers, whose middles are held while the interfaces relax, and the barriers are the mean of its two interfaces'."}, "check_against_measurements": {"summary": "The barrier for holes was compared with five measured junctions (Schafranek et al., 2011; Treske et al., 2015; Baniecki et al., 2017; Kim et al., 2019; Hoffmann et al., 2026), which are too few for a verdict. Two of the five are photoemission values that their authors think 0.3 and 0.4 eV too small, and two more junctions were left out since laboratories disagree. Its mean error was 0.58 eV in a value, more than the measured values' mean size of 0.34 eV, and 0.43 eV in a change between two junctions, which beats predicting no change (0.73 eV) only through one of the five. Two barriers calculated as 1.1 eV were measured as 0.16 and 0.30 eV, and one calculated as −0.54 eV as 0.15 eV. HSE06, which hadn't been chosen beforehand, did better on the same five, with 0.37 eV in a value and 0.16 eV in a change. The barrier for electrons did worse than predicting no change, with a mean error of 1.2 eV on six junctions, whose values were derived from valence offsets and gaps, or from tunnelling fits that their authors call underestimates (Kim et al., 2017 and 2019; Cho et al., 2021). Alloys and the gaps are unchecked.", "properties": {"barrier for holes": {"bar": "missed, with too few cases, an error in a change of 0.43 eV, against a bar of 0.35 and 0.73 for predicting no change, and an error in a value of 0.58 eV, against a bar of 0.17", "least_change_taken_as_resolved": "0.75 eV"}}, "failed": {"barrier for electrons": "an error in a change of 0.83 eV, against a bar of 0.13 and 0.27 for predicting no change"}}, "warnings": "An alloy is one small ordered cell, the interfaces are undoped, and the atoms don't vibrate. Whether a layer could be grown, or would relax its strain, separate or take another structure, is untested. Each bulk layer keeps a centre of inversion, so a ferroelectric is calculated unpolarised. The superlattice's free planes can polarise. In five junctions with a titanate, barring their moves in the plane changed the r²SCAN line-up by up to 0.05 eV. Relaxed in the DFT code's r²SCAN, eleven alloys' lattice constants lay from 0.1% below to 0.8% above the interpolated ones, so an alloy's strains can be out by that much. Two B cations in equal amounts are in rock-salt order, whose gap may be far from a random alloy's. The layers share an AO plane at one interface and a BO₂ plane at the other, and the barriers are the mean of the two. Those planes leave no charge even where the cations' valences differ, so any electron gas is left out.", "definitions": "The barrier for electrons is the second layer's conduction edge less the first's, and that for holes is the first's valence edge less the second's. Of the four methods, the last is the result, and the only one that the check against measurements speaks of. The substrate only sets the lattice in the plane. Strain is positive under tension, against a lattice that in an alloy is interpolated linearly between calculated ones.", "barriers_from_the_first_layer_into_the_second_eV": {"r²SCAN": {"electrons": 0.03, "holes": -0.212}, "HSE06": {"electrons": -0.017, "holes": -0.223}, "dielectric-dependent hybrid": {"electrons": -0.086, "holes": -0.365}, "that hybrid with spin–orbit coupling": {"electrons": -0.096, "holes": -0.371}}, "calculated_alignment": "between straddling and staggered, as one barrier is under 0.1 eV", "layers": [{"material": "Ba₀.₅Ca₀.₅Sn₀.₂₅Ti₀.₇₅O₃", "is_an_ordered_model_of_an_alloy": true, "strains_along_the_cell_vectors_in_the_plane_percent": [1.36, 1.36], "principal_strains_in_the_plane_percent": [1.36, 1.36], "strain_along_the_growth_percent": -0.39, "mean_bonds_A": {"Sn–O": 2.055, "Ti–O": 1.981}, "mean_B_O_B_angles_degrees": {"in the plane": 169.0, "across the plane": 164.3}, "electronic_permittivity_r2scan": 5.26, "share_of_exact_exchange": 0.19, "orbitals_of_the_edges_r2scan": {"valence": {"O 2p": 0.993}, "conduction": {"O 2p": 0.008, "Ti 3d": 0.99}}, "gap_eV": {"r²SCAN": 2.355, "HSE06": 3.462, "dielectric-dependent hybrid": 3.654, "that hybrid with spin–orbit coupling": 3.654}, "structure_before_relaxing_A": {"symbols": ["O", "O", "O", "O", "O", "O", "O", "O", "O", "O", "O", "O", "Sn", "Ti", "Ti", "Ti", "Ba", "Ca", "Ba", "Ca"], "cell": [[5.649, 0.0, 0.0], [0.0, 5.649, 0.0], [0.0, 0.0, 7.817211]], "positions": [[1.271025, 1.553475, -0.19544], [4.095525, 1.271025, 0.19544], [1.553475, 4.377975, -0.19544], [4.377975, 4.095525, 0.19544], [0.282435, 0.0, 1.954303], [2.542065, 2.8245, 1.954303], [1.271025, 1.553475, 4.104046], [4.095525, 1.271025, 3.713165], [1.553475, 4.377975, 4.104046], [4.377975, 4.095525, 3.713165], [-0.282435, 0.0, 5.862908], [3.106935, 2.8245, 5.862908], [0.0, 0.0, 0.0], [2.8245, 2.8245, 0.0], [0.0, 0.0, 3.908605], [2.8245, 2.8245, 3.908605], [2.8245, 0.0, 1.954303], [0.0, 2.8245, 1.954303], [2.8245, 0.0, 5.862908], [0.0, 2.8245, 5.862908]]}, "structure_after_relaxing_A": {"symbols": ["O", "O", "O", "O", "O", "O", "O", "O", "O", "O", "O", "O", "Sn", "Ti", "Ti", "Ti", "Ba", "Ca", "Ba", "Ca"], "cell": [[5.649, 0.0, 0.0], [0.0, 5.649, 0.0], [-0.001955, 0.020934, 7.850074]], "positions": [[1.283904, 1.619785, 7.595993], [4.111136, 1.364168, -0.057746], [1.535909, 4.305767, 7.907819], [4.363141, 4.05015, 0.25408], [0.094236, 0.29782, 2.018159], [2.644655, 2.68212, 1.981345], [1.339502, 1.493528, 4.134734], [4.246205, 1.432785, 3.986445], [1.40084, 4.23715, 3.863629], [4.307543, 4.176407, 3.71534], [5.552809, -0.276886, 5.831915], [3.00239, 2.987814, 5.868729], [0.0, -0.0, 0.0], [2.8245, 2.8245, 0.0], [-0.000977, 0.010467, 3.925037], [2.823523, 2.834967, 3.925037], [2.852502, -0.007106, 1.991934], [0.090304, 2.790474, 2.043163], [2.794543, 0.028041, 5.858139], [-0.092259, 2.87946, 5.806911]]}}, {"material": "BaTiO₃", "is_an_ordered_model_of_an_alloy": false, "strains_along_the_cell_vectors_in_the_plane_percent": [0.0, 0.0], "principal_strains_in_the_plane_percent": [0.0, 0.0], "strain_along_the_growth_percent": -0.01, "mean_bonds_A": {"Ti–O": 1.997}, "mean_B_O_B_angles_degrees": {"in the plane": 180.0, "across the plane": 180.0}, "electronic_permittivity_r2scan": 6.04, "share_of_exact_exchange": 0.165, "orbitals_of_the_edges_r2scan": {"valence": {"O 2p": 1.0}, "conduction": {"Ti 3d": 1.0}}, "gap_eV": {"r²SCAN": 2.173, "HSE06": 3.222, "dielectric-dependent hybrid": 3.203, "that hybrid with spin–orbit coupling": 3.187}, "structure_before_relaxing_A": {"symbols": ["O", "O", "O", "O", "O", "O", "O", "O", "O", "O", "O", "O", "Ti", "Ti", "Ti", "Ti", "Ba", "Ba", "Ba", "Ba"], "cell": [[5.649, 0.0, 0.0], [0.0, 5.649, 0.0], [0.0, 0.0, 7.988]], "positions": [[1.271025, 1.553475, -0.199722], [4.095525, 1.271025, 0.199722], [1.553475, 4.377975, -0.199722], [4.377975, 4.095525, 0.199722], [0.282418, 0.0, 1.997], [2.542082, 2.8245, 1.997], [1.271025, 1.553475, 4.193722], [4.095525, 1.271025, 3.794278], [1.553475, 4.377975, 4.193722], [4.377975, 4.095525, 3.794278], [-0.282418, 0.0, 5.991], [3.106918, 2.8245, 5.991], [0.0, 0.0, 0.0], [2.8245, 2.8245, 0.0], [0.0, 0.0, 3.994], [2.8245, 2.8245, 3.994], [2.8245, 0.0, 1.997], [0.0, 2.8245, 1.997], [2.8245, 0.0, 5.991], [0.0, 2.8245, 5.991]]}, "structure_after_relaxing_A": {"symbols": ["O", "O", "O", "O", "O", "O", "O", "O", "O", "O", "O", "O", "Ti", "Ti", "Ti", "Ti", "Ba", "Ba", "Ba", "Ba"], "cell": [[5.649, 0.0, 0.0], [0.0, 5.649, 0.0], [0.0, 0.0, 7.987592]], "positions": [[1.412402, 1.412211, 7.987475], [4.236902, 1.412289, 0.000116], [1.412098, 4.236711, 7.987475], [4.236598, 4.236789, 0.000116], [0.000198, -4.3e-05, 1.996898], [2.824302, 2.824457, 1.996898], [1.412402, 1.412211, 3.993912], [4.236902, 1.412289, 3.99368], [1.412098, 4.236711, 3.993912], [4.236598, 4.236789, 3.99368], [5.648802, 4.3e-05, 5.990694], [2.824698, 2.824543, 5.990694], [0.0, 0.0, -0.0], [2.8245, 2.8245, -0.0], [-0.0, 0.0, 3.993796], [2.8245, 2.8245, 3.993796], [2.824537, -9e-06, 1.996898], [-3.7e-05, 2.824491, 1.996898], [2.824463, 9e-06, 5.990694], [3.7e-05, 2.824509, 5.990694]]}}], "superlattice": {"thicknesses_A": {"Ba₀.₅Ca₀.₅Sn₀.₂₅Ti₀.₇₅O₃": 21.6, "BaTiO₃": 26.0}, "atoms_held": [1, 3, 6, 8, 11, 14, 17, 20, 23, 26, 29, 31, 34, 36, 39, 42, 45, 48, 51, 53, 56, 59, 63, 66, 70, 73, 76, 79, 82, 85, 89, 92, 95, 98, 102, 105, 108, 111, 115, 118], "structure_before_relaxing_A": {"symbols": ["O", "O", "O", "O", "O", "O", "O", "O", "O", "O", "O", "O", "O", "O", "O", "O", "O", "O", "O", "O", "O", "O", "O", "O", "O", "O", "O", "O", "O", "O", "O", "O", "O", "Sn", "Sn", "Sn", "Ti", "Ti", "Ti", "Ti", "Ti", "Ti", "Ti", "Ti", "Ba", "Ba", "Ba", "Ca", "Ca", "Ca", "Ba", "Ba", "Ca", "Ca", "Ca", "O", "O", "O", "O", "O", "O", "O", "O", "O", "O", "O", "O", "O", "O", "O", "O", "O", "O", "O", "O", "O", "O", "O", "O", "O", "O", "O", "O", "O", "O", "O", "O", "O", "O", "O", "O", "O", "O", "O", "Ti", "Ti", "Ti", "Ti", "Ti", "Ti", "Ti", "Ti", "Ti", "Ti", "Ti", "Ti", "Ti", "Ba", "Ba", "Ba", "Ba", "Ba", "Ba", "Ba", "Ba", "Ba", "Ba", "Ba", "Ba", "Ba"], "cell": [[5.649, 0.0, 0.0], [0.0, 5.649, 0.0], [-0.005376, 0.057568, 47.547377]], "positions": [[1.280483, 1.656419, 47.293297], [1.283904, 1.619785, 7.595993], [1.281949, 1.640719, 15.446067], [4.109181, 1.385102, 7.792328], [4.107226, 1.406036, 15.642402], [1.537864, 4.284833, 0.057745], [1.535909, 4.305767, 7.907819], [1.533954, 4.326701, 15.757893], [4.361186, 4.071084, 8.104154], [4.359231, 4.092018, 15.954228], [0.094236, 0.29782, 2.018159], [0.092281, 0.318754, 9.868233], [0.090326, 0.339688, 17.718307], [2.644655, 2.68212, 1.981345], [2.6427, 2.703054, 9.831419], [2.640745, 2.723988, 17.681493], [1.339502, 1.493528, 4.134734], [1.337547, 1.514462, 11.984808], [1.335592, 1.535396, 19.834882], [4.246205, 1.432785, 3.986445], [4.24425, 1.453719, 11.836519], [4.242295, 1.474653, 19.686593], [1.40084, 4.23715, 3.863629], [1.398885, 4.258084, 11.713703], [1.39693, 4.279018, 19.563777], [4.307543, 4.176407, 3.71534], [4.305588, 4.197341, 11.565414], [4.303633, 4.218275, 19.415488], [5.552809, 5.372114, 5.831915], [5.550854, 5.393048, 13.681989], [3.00239, 2.987814, 5.868729], [3.000435, 3.008748, 13.718803], [2.99848, 3.029682, 21.568877], [-0.0, -0.0, 0.0], [5.647045, 0.020934, 7.850074], [5.64509, 0.041868, 15.700148], [2.822545, 2.845434, 7.850074], [2.82059, 2.866368, 15.700148], [5.648023, 0.010467, 3.925037], [5.646068, 0.031401, 11.775111], [5.644113, 0.052335, 19.625185], [2.823523, 2.834967, 3.925037], [2.821568, 2.855901, 11.775111], [2.819613, 2.876835, 19.625185], [2.852502, 5.641894, 1.991934], [2.850547, 0.013828, 9.842008], [2.848592, 0.034762, 17.692082], [0.090304, 2.790474, 2.043163], [0.088349, 2.811408, 9.893237], [0.086394, 2.832342, 17.743311], [2.794543, 0.028041, 5.858139], [2.792588, 0.048975, 13.708213], [5.556741, 2.87946, 5.806911], [5.554786, 2.900394, 13.656985], [5.552831, 2.921328, 21.507059], [1.407026, 1.46978, 23.584485], [1.407026, 1.46978, 31.572077], [1.407026, 1.46978, 39.559669], [4.231526, 1.469858, 23.584718], [4.231526, 1.469858, 31.57231], [4.231526, 1.469858, 39.559902], [4.236902, 1.412289, 0.000116], [1.406722, 4.29428, 23.584485], [1.406722, 4.29428, 31.572077], [1.406722, 4.29428, 39.559669], [4.231222, 4.294358, 23.584718], [4.231222, 4.294358, 31.57231], [4.231222, 4.294358, 39.559902], [4.236598, 4.236789, 0.000116], [5.643822, 0.057526, 25.5815], [5.643822, 0.057526, 33.569092], [5.643822, 0.057526, 41.556684], [2.818926, 2.882026, 25.5815], [2.818926, 2.882026, 33.569092], [2.818926, 2.882026, 41.556684], [1.407026, 1.46978, 27.578514], [1.407026, 1.46978, 35.566106], [1.407026, 1.469779, 43.553698], [4.231526, 1.469858, 27.578282], [4.231526, 1.469858, 35.565874], [4.231526, 1.469858, 43.553466], [1.406722, 4.29428, 27.578514], [1.406722, 4.29428, 35.566106], [1.406722, 4.29428, 43.553698], [4.231222, 4.294358, 27.578282], [4.231222, 4.294358, 35.565874], [4.231222, 4.294358, 43.553466], [5.643426, 0.057611, 21.587704], [5.643426, 0.057611, 29.575296], [5.643426, 0.057611, 37.562888], [5.643426, 0.057611, 45.55048], [2.819322, 2.882112, 29.575296], [2.819322, 2.882111, 37.562888], [2.819322, 2.882111, 45.55048], [5.643624, 0.057568, 23.584602], [5.643624, 0.057568, 31.572194], [5.643624, 0.057568, 39.559786], [2.819124, 2.882068, 23.584602], [2.819124, 2.882069, 31.572194], [2.819124, 2.882068, 39.559786], [2.8245, 2.8245, 0.0], [5.643624, 0.057568, 27.578398], [5.643624, 0.057568, 35.56599], [5.643624, 0.057568, 43.553582], [2.819124, 2.882069, 27.578398], [2.819124, 2.882068, 35.56599], [2.819124, 2.882068, 43.553582], [2.819161, 0.057559, 25.5815], [2.819161, 0.057559, 33.569092], [2.819161, 0.057559, 41.556684], [5.643587, 2.88206, 25.5815], [5.643587, 2.88206, 33.569092], [5.643587, 2.88206, 41.556684], [2.819087, 0.057577, 21.587704], [2.819087, 0.057577, 29.575296], [2.819087, 0.057577, 37.562888], [2.819087, 0.057577, 45.55048], [5.643661, 2.882078, 29.575296], [5.643661, 2.882078, 37.562888], [5.643661, 2.882078, 45.55048]]}, "structure_after_relaxing_A": {"symbols": ["O", "O", "O", "O", "O", "O", "O", "O", "O", "O", "O", "O", "O", "O", "O", "O", "O", "O", "O", "O", "O", "O", "O", "O", "O", "O", "O", "O", "O", "O", "O", "O", "O", "Sn", "Sn", "Sn", "Ti", "Ti", "Ti", "Ti", "Ti", "Ti", "Ti", "Ti", "Ba", "Ba", "Ba", "Ca", "Ca", "Ca", "Ba", "Ba", "Ca", "Ca", "Ca", "O", "O", "O", "O", "O", "O", "O", "O", "O", "O", "O", "O", "O", "O", "O", "O", "O", "O", "O", "O", "O", "O", "O", "O", "O", "O", "O", "O", "O", "O", "O", "O", "O", "O", "O", "O", "O", "O", "O", "Ti", "Ti", "Ti", "Ti", "Ti", "Ti", "Ti", "Ti", "Ti", "Ti", "Ti", "Ti", "Ti", "Ba", "Ba", "Ba", "Ba", "Ba", "Ba", "Ba", "Ba", "Ba", "Ba", "Ba", "Ba", "Ba"], "cell": [[5.649, 0.0, 0.0], [0.0, 5.649, 0.0], [-0.005376, 0.057568, 47.547377]], "positions": [[1.438483, 1.518043, 47.509352], [1.283904, 1.619785, 7.595993], [1.278167, 1.639072, 15.46644], [4.109181, 1.385102, 7.792328], [4.103585, 1.396554, 15.669161], [1.422827, 4.193036, 0.075225], [1.535909, 4.305767, 7.907819], [1.553919, 4.337791, 15.731038], [4.361186, 4.071084, 8.104154], [4.371871, 4.074413, 15.954472], [0.061865, 0.270311, 2.047359], [0.092281, 0.318754, 9.868233], [0.089167, 0.322606, 17.740572], [2.698614, 2.750052, 2.009386], [2.6427, 2.703054, 9.831419], [2.644735, 2.772971, 17.687213], [1.352869, 1.56654, 4.123653], [1.337547, 1.514462, 11.984808], [1.351018, 1.601898, 19.793035], [4.224431, 1.469591, 3.988701], [4.24425, 1.453719, 11.836519], [4.214861, 1.542487, 19.648863], [1.409712, 4.288971, 3.878716], [1.398885, 4.258084, 11.713703], [1.403042, 4.340259, 19.63071], [4.336675, 4.19568, 3.745621], [4.305588, 4.197341, 11.565414], [4.31773, 4.277337, 19.522148], [5.550882, 5.42569, 5.842243], [5.550854, 5.393048, 13.681989], [3.018911, 2.997894, 5.890695], [3.000435, 3.008748, 13.718803], [2.979107, 2.937017, 21.611794], [-0.001967, 0.00207, 0.013236], [5.647045, 0.020934, 7.850074], [5.643563, 0.027064, 15.714947], [2.822545, 2.845434, 7.850074], [2.809486, 2.865823, 15.701301], [5.638219, -0.14687, 3.922603], [5.646068, 0.031401, 11.775111], [5.643761, -0.092927, 19.664508], [2.819902, 2.734673, 3.952339], [2.821568, 2.855901, 11.775111], [2.773206, 2.763608, 19.627621], [2.833788, 5.627802, 1.980784], [2.850547, 0.013828, 9.842008], [2.845747, 0.006838, 17.702684], [0.09031, 2.679774, 2.11857], [0.088349, 2.811408, 9.893237], [0.016572, 2.724922, 17.765947], [2.787123, 0.008258, 5.861703], [2.792588, 0.048975, 13.708213], [5.517539, 2.797278, 5.872109], [5.554786, 2.900394, 13.656985], [5.437117, 2.600681, 21.586406], [1.434299, 1.52631, 23.476879], [1.407026, 1.46978, 31.572077], [1.381383, 1.414068, 39.553876], [4.29594, 1.472874, 23.523098], [4.231526, 1.469858, 31.57231], [4.249028, 1.415734, 39.55535], [4.206602, 1.47291, 0.029772], [1.443617, 4.290919, 23.534796], [1.406722, 4.29428, 31.572077], [1.417791, 4.247072, 39.557243], [4.299274, 4.305119, 23.565238], [4.231222, 4.294358, 31.57231], [4.212095, 4.244657, 39.55887], [4.219508, 4.188391, 0.132429], [5.650724, 0.065125, 25.544411], [5.643822, 0.057526, 33.569092], [5.64259, 0.065312, 41.558145], [2.802591, 2.871657, 25.563767], [2.818926, 2.882026, 33.569092], [2.81327, 2.878837, 41.53339], [1.348426, 1.443572, 27.565949], [1.407026, 1.46978, 35.566106], [1.424728, 1.526299, 43.556791], [4.173683, 1.485244, 27.559138], [4.231526, 1.469858, 35.565874], [4.206753, 1.52561, 43.546736], [1.346782, 4.313787, 27.559996], [1.406722, 4.29428, 35.566106], [1.386098, 4.348919, 43.536075], [4.172984, 4.274195, 27.552492], [4.231222, 4.294358, 35.565874], [4.243435, 4.348008, 43.524217], [5.60814, 0.100324, 21.580654], [5.627751, 0.054468, 29.565943], [5.643426, 0.057611, 37.562888], [5.619311, 0.056417, 45.502065], [2.805466, 2.881985, 29.5742], [2.819322, 2.882111, 37.562888], [2.829516, 2.932089, 45.529915], [5.546879, -0.000946, 23.569524], [5.643624, 0.057568, 31.572194], [5.646639, 0.155159, 39.542277], [2.708178, 2.861759, 23.518738], [2.819124, 2.882069, 31.572194], [2.821734, 2.983173, 39.575394], [2.817296, 2.80979, 0.05281], [5.746182, 0.053189, 27.574536], [5.643624, 0.057568, 35.56599], [5.638121, -0.040148, 43.511974], [2.920219, 2.8778, 27.547238], [2.819124, 2.882068, 35.56599], [2.817778, 2.792371, 43.575634], [2.819143, 0.053464, 25.559334], [2.819161, 0.057559, 33.569092], [2.817297, 0.065007, 41.546037], [5.639662, 2.865083, 25.545331], [5.643587, 2.88206, 33.569092], [5.643036, 2.88223, 41.548306], [2.787745, 0.014034, 21.603233], [2.835923, 0.056264, 29.577844], [2.819087, 0.057577, 37.562888], [2.814163, 0.041822, 45.522942], [5.658909, 2.880729, 29.576127], [5.643661, 2.882078, 37.562888], [5.640309, 2.873371, 45.546173]]}}, "run_times": ["r²SCAN relaxation of a strained layer in the DFT code, 4 runs (20 atoms): 22 to 95 s each on 16 vCPUs (AMD EPYC, Intel Xeon).", "r²SCAN bands and permittivity of a strained layer in the DFT code, 2 runs (20 atoms): 106 to 172 s each on 16 vCPUs (Intel Xeon).", "r²SCAN, HSE06, dielectric-dependent hybrid and spin–orbit levels of a strained layer in the DFT code, 2 runs (20 atoms): 122 to 209 s each on 16 vCPUs (AMD EPYC, Intel Xeon).", "r²SCAN relaxation of the superlattice (120 atoms): 540 s on 16 vCPUs (Intel Xeon)."]}